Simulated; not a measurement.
{"formula": "Ca2Ir2Ga3", "space_group": "C2/m", "property": "orbital make-up of the electronic states", "method": {"name": "r²SCAN, with Löwdin's projections of the states", "program": "our DFT code", "known_error": "In our tests on 61 crystals, our DFT code and VASP agreed within 0.05 eV on a centre and 1 point on a share nine times in ten, but another choice of orbitals often changes a share by 10 to 60% of itself, and typically moves a centre by 0.1 eV, or by 0.3 for an early metal's d and 0.7 for a metal's p."}, "notes": ["Our DFT code projects the states on free atoms' orbitals, made orthogonal by Löwdin's method, and our own script averages over energy, so counts and shares are approximate.", "A shell's centre is the mean energy of the middle 80% of its filled states, over all its element's atoms, and its marks are the means around their 10% and 90% points. Its count includes its share of the bonds, so a formally empty shell has one too.", "Energies are from the Fermi level, and states are counted down to −12 eV, or −17 for Ga 4s and Ga 4p. A shell may have gaps between its marks, so its centre is a mean and needn't be a level. Weight in a distant band can pull a mark far out, and the centre too.", "Densities of states are of both spins, and are converged to about 5%, except beside narrow peaks and in dips. Those at the Fermi level are averaged over about 0.1 eV, so beside a steep edge they take in its tail.", "The rest of the states lies in shells that aren't named, such as most elements' outer s, or in no orbital, as between the atoms. Most metals' empty p shells aren't projected on, so their neighbours' counts and shares take in part of that weight.", "The empty d shell of Ca is projected on for the shares, and not for the counts.", "The d shell of Ca is wide enough to take in part of the neighbours' states, so its weight at the Fermi level can be too high.", "These states are calculated without spin–orbit coupling, which would split Ir 5d."], "values": {"filled_shells": {"Ir 5d": {"electrons_per_atom": 8.3, "centre_eV": -2.57, "lower_mark_eV": -4.5, "upper_mark_eV": -1.1}, "Ga 4s": {"electrons_per_atom": 1.3, "centre_eV": -6.68, "lower_mark_eV": -9.3, "upper_mark_eV": -2.0}, "Ga 4p": {"electrons_per_atom": 2.4, "centre_eV": -3.23, "lower_mark_eV": -7.1, "upper_mark_eV": -0.6}}, "states_at_the_fermi_level_per_eV_per_atom": 0.39, "mean_states_per_eV_per_atom_in_ranges_from_the_fermi_level": {"−1.5 to 0 eV": 0.51, "−0.3 to 0 eV": 0.4, "0 to 0.3 eV": 0.41, "0 to 1.5 eV": 0.37}, "shares_at_the_fermi_level_percent": {"Ga 4p": 39, "Ir 5d": 27, "Ca 3d": 17, "Ga 4s": 4, "the rest": 11}, "states_at_the_fermi_level_per_eV_per_atom_of_its_element": {"Ca 3d": 0.24, "Ir 5d": 0.38, "Ga 4s": 0.041, "Ga 4p": 0.36}}, "structure": {"cell": {"a": 10.509, "b": 4.005, "c": 7.249, "beta": 116.36}, "sites": [["Ca", "4i", 0.3549, 0, 0.2308], ["Ir", "4i", 0.3747, 0, 0.7936], ["Ga", "2a", 0, 0, 0], ["Ga", "4i", 0.1489, 0, 0.4465]], "relaxed_in": "r²SCAN", "starting_structure": "a calculated one from the Alexandria database"}, "ground_state": {"method": "r²SCAN", "program": "our DFT code", "energy_above_hull_meV_per_atom": 12, "magnetic_order": "none"}, "notes_on_the_results": {"notes": ["Within 1.5 eV of the Fermi level the density of states, per eV and atom and averaged over about 0.1 eV, is highest (0.72) at −1.10 eV. Within 1.5 eV of the Fermi level it is lowest (0.31) at +0.70 eV."]}, "run_times": {"this_property": ["Our DFT code, r²SCAN single point with density of states, 2 runs (7 atoms, 10×10×10 k-mesh, 19×19×19 k-mesh for the density of states): 62 to 66 s each on 16 vCPUs (AMD EPYC).", "Of these, the runs added for the analysis of the shells (methods run: r²SCAN) used 17 vCPU-minutes.", "Of these, the runs added for the analysis of the Fermi level (methods run: r²SCAN) used 18 vCPU-minutes.", "A calculation may also rest on runs that weren't added for it."]}}